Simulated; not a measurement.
{"property": "hyperfine couplings of a paramagnetic defect, as ESR and ENDOR would see them", "host": "hafnon, HfSiO₄", "formula": "HfSiO4", "defect": "F on a site of O next to La on a site of Hf", "symbol": "F_O–La_Hf", "charge": -1, "spin_S": "1/2", "method": "Every coupling is calculated by DFT, and not measured, in the plane-wave PAW program VASP 6.6.1 (a patched build), with the tensors as in Szász, Hornos, Marsman and Gali (Phys. Rev. B 88, 075202). Each is under its method's name: the screened hybrid HSE06; DD-PBE0, an unscreened hybrid with a share of 1/ε∞ = 0.269 of exact exchange (with ε∞ from r²SCAN in our DFT code); the meta-GGA r²SCAN; or the GGA PBEsol. With less exact exchange a trapped carrier tends to spread further. The cell has 180 sites, on r²SCAN's lattice from our DFT code, with the Γ point alone, a cutoff of 400 eV and the PAW files F, Hf_sv, La_GW, O and Si_GW. The starting structure and the spin came from an earlier search over sites, shapes and spins, in r²SCAN and HSE06 in our DFT code. HSE06 relaxed it at that spin, aiming at forces under 0.05 eV/Å. Each method was then made self-consistent at that one structure and spin, from HSE06's orbitals. The contact term includes VASP's perturbative term for the core's polarisation at F and O, which VASP finds with a GGA's potential in every method. It leaves out the frozen core's polarisation at Hf, La and Si. No quadrupole coupling is given for La and Hf, as the field gradient there depends too much on the PAW file or on spin–orbit coupling. The calculation is scalar-relativistic, with no spin–orbit coupling, and so has no g shift and no orbital term. It has no vibrations either. Nuclear spins, moments and abundances are from EasySpin's table, after Stone (IAEA INDC(NDS)-0658 and 0650).", "lab_check": "For nuclei other than transition-metal guests' own, the method passed its check against 73 measured couplings of 45 centres: HSE06's median error in a coupling's size was 7%, with 65 within 30%. DD-PBE0's was 7%, r²SCAN's 10% and PBEsol's 19%. HSE06's median error in 16 measured quadrupole couplings' sizes was 8%, and 58 of 71 centres had the point group of their source's model. Signs weren't checked, and many of the measured values were read from abstracts or from others' tables. Another 8 measured centres have no finished calculation.", "known_error": "In tests in HSE06 on a few centres, the largest coupling of the atom with the most spin changed by up to 7% in a cell twice as large (5 centres, in SiC, AlN, Si₃N₄ and HfO₂), by up to 3% with a higher cutoff and finer grids (9 centres), and by under 1% when relaxed further (10). In the first two of those tests, weaker couplings changed by up to 11% and 6%. All of those were at the Γ point. For five more centres in smaller cells of InGaZnO₄, In₂O₃ and ZnO, three of them at a mean-value point, the higher cutoff and finer grids changed none by over 4%. In narrower gaps the spin reaches further, and the errors are larger: for Se⁺ in Si, in PBEsol, 512 sites on a mesh changed the nearest Si's coupling by about 20%, and a weaker one by over a factor of two. Each PAW file was tested on a few small radicals or free ions, against all-electron X2C in PySCF in the same functional, with the coupling's operator by our own code. Each isotope below has VASP's error in a for the worst test with s-like spin, and for the worst with pure p or d spin, whose a comes from polarisation alone, where there was such a test. Those errors are percentages of the all-electron HSE06 value, and a positive one lies on the side away from zero. With p or d spin, much of r²SCAN's and PBEsol's difference from HSE06 in a is this error in the core's treatment, so b and the atoms' spins compare the functionals more fairly. The field gradients weren't tested in that way. Quadrupole couplings of B, Zn, Ga, Ge and In may be somewhat off. Searching 61 defects again, with three times the random moves, found a lower state at 7 of their 183 stable charges (4%).", "definitions": "Couplings are for H = S·A·I, with the state's whole spin S, and include the sign of the isotope's magnetic moment. The isotropic part a is the contact term. The axial part b is half of the dipolar principal value of largest size, so an axial tensor has a + 2b along its axis and a − b across it. At g = 2, 28.0 MHz splits a line by 1 mT. Vzz is the electric field gradient's principal value of largest size, and η is |Vxx − Vyy|/|Vzz|. In the methods other than HSE06, b and Vzz are from the principal values whose axes lie nearest to HSE06's. An atom's spin is the net spin, in electrons, of all the space that is nearer to it than to any other atom, so a vacancy's is shared among its neighbours. The parts by angular momentum are those within its PAW sphere, which misses much of a diffuse orbital and can take in some of a neighbour's. Places are in Å from the defect's middle. They and the axes are in the Cartesian frame of the primitive cell below. A small v is a vacancy.", "notes": ["In the search this charge was never the lowest, at any Fermi level in the gap, so it would be seen only out of equilibrium, as after light or irradiation."], "structure_in_HSE06": {"in_words": "One La lies on an 8-fold site of Hf, with 7 O at 2.31 to 2.46 Å and 1 F at 2.42 Å. One F lies 0.36 Å from a 3-fold site of O, with 1 Si at 1.85 Å, 1 O at 2.24 Å, 1 Hf at 2.37 Å and 1 La at 2.42 Å. Those two atoms are 2.42 Å apart.", "atoms_as_element_x_y_z_spin": ["La -0.01 1.18 0.28 0.00", "F 0.01 -1.18 -0.28 0.00", "Si 0.00 -2.65 -1.40 0.41", "O -0.01 -3.39 0.06 0.07", "O 2.27 1.21 0.67 0.00", "O -2.28 1.21 0.68 0.00", "O 0.00 3.46 -0.06 0.00", "Hf 0.00 -2.18 1.88 0.02", "O -1.30 1.20 -1.79 0.00", "O -0.01 -0.11 2.35 0.00", "O 1.29 1.20 -1.79 0.00", "O 0.00 2.47 2.37 0.00", "O -1.24 -2.07 -2.32 0.06", "O 1.23 -2.08 -2.33 0.06", "O 2.05 -2.03 1.38 0.00", "O -2.06 -2.03 1.39 0.00"]}, "spin_on_all_atoms_by_element": {"HSE06": {"F": 0.0, "Hf": 0.06, "La": 0.0, "O": 0.41, "Si": 0.54}, "DD-PBE0": {"F": 0.0, "Hf": 0.05, "La": 0.0, "O": 0.41, "Si": 0.54}, "r²SCAN": {"F": 0.0, "Hf": 0.07, "La": 0.0, "O": 0.4, "Si": 0.53}, "PBEsol": {"F": 0.0, "Hf": 0.09, "La": 0.0, "O": 0.42, "Si": 0.49}}, "isotopes": {"¹⁹F": {"I": "1/2", "γ/2π_MHz/T": 40.078, "natural_abundance_percent": 100.0, "tests_on_radicals": {"with s-like spin": {"all_electron_a_in_HSE06_MHz": 999, "VASP's_error_percent": {"HSE06": -1, "r²SCAN": 7, "PBEsol": 0}}, "with pure p spin": {"all_electron_a_in_HSE06_MHz": 153, "VASP's_error_percent": {"HSE06": 32, "r²SCAN": 205, "PBEsol": 59}}, "VASP's_error_in_b_in_HSE06_percent": 1}}, "¹³⁹La": {"I": "7/2", "γ/2π_MHz/T": 6.061, "Q_barn": 0.2, "natural_abundance_percent": 99.91, "tests_on_radicals": {"with pure d spin": "none", "with s-like spin": {"all_electron_a_in_HSE06_MHz": 2920, "VASP's_error_percent": {"HSE06": -8, "r²SCAN": -11, "PBEsol": -17}}, "VASP's_error_in_b_in_HSE06_percent": -2}}, "²⁹Si": {"I": "1/2", "γ/2π_MHz/T": -8.465, "natural_abundance_percent": 4.6832, "tests_on_radicals": {"with s-like spin": {"all_electron_a_in_HSE06_MHz": -416, "VASP's_error_percent": {"HSE06": 1, "r²SCAN": -5, "PBEsol": 2}}, "with pure p spin": {"all_electron_a_in_HSE06_MHz": -145, "VASP's_error_percent": {"HSE06": 3, "r²SCAN": -15, "PBEsol": 8}}, "VASP's_error_in_b_in_HSE06_percent": -1}}, "¹⁷O": {"I": "5/2", "γ/2π_MHz/T": -5.774, "Q_barn": -0.0256, "natural_abundance_percent": 0.038, "tests_on_radicals": {"with s-like spin": {"all_electron_a_in_HSE06_MHz": -275, "VASP's_error_percent": {"HSE06": 3, "r²SCAN": 15, "PBEsol": 6}}, "with pure p spin": {"all_electron_a_in_HSE06_MHz": -58.8, "VASP's_error_percent": {"HSE06": 5, "r²SCAN": 69, "PBEsol": 19}}, "VASP's_error_in_b_in_HSE06_percent": 2}}, "¹⁷⁷Hf": {"I": "7/2", "γ/2π_MHz/T": 1.728, "Q_barn": 3.37, "natural_abundance_percent": 18.6, "tests_on_radicals": {"with pure d spin": "none", "with s-like spin": {"all_electron_a_in_HSE06_MHz": 511, "VASP's_error_percent": {"HSE06": 10, "r²SCAN": 10, "PBEsol": 12}}, "VASP's_error_in_b_in_HSE06_percent": -7}}}, "about_the_shells": "No symmetry was imposed on the runs. The approximate point group has those of the crystal's operations that keep the nearby atoms within 0.07 Å (0.2 Å in a flexible network, if its bonds match), and the main spins and their couplings within 15%, in HSE06 or on a mesh if one was run. Spins and tensors are averaged over it, since the supercell and its k-point often have less symmetry than the defect. Where they split like nuclei by more than that, the group found is too low. A shell is the nuclei of one element that lie about as far from the defect's middle and whose principal values match within about 5% of the largest, by symmetry or by chance. Its values are their mean, and its place, neighbours and axis are those of one of them. Only the defect's own atoms, those with the most spin and the most strongly coupled are given, and none that lies nearly as close to the defect's image in the next cell. The values are for one frozen structure, whose spin can be gathered on fewer atoms than ESR finds. A real centre that hops or tunnels between like distortions shows their average, and one on another of the host's sites may differ.", "approximate_point_group": "Cs", "shells": [{"nucleus": "¹⁹F", "count": 1, "role": "the defect's own", "place_Å": "0.01 -1.18 -0.28", "from_the_nearest_atom_with_the_most_spin_Å": 1.85, "neighbours": "1 Si at 1.85 Å, 1 Hf at 2.37 Å and 1 La at 2.42 Å", "spin_on_each_atom": {"HSE06": 0.0, "DD-PBE0": -0.001, "r²SCAN": -0.001, "PBEsol": 0.0}, "isotropic_a_MHz": {"HSE06": -4.77, "DD-PBE0": -4.86, "r²SCAN": -6.35, "PBEsol": -3.81}, "core's_part_of_a_in_HSE06_MHz": 0.53, "axial_b_MHz": {"HSE06": 1.55, "DD-PBE0": 1.54, "r²SCAN": 1.48, "PBEsol": 1.87}, "principal_values_in_HSE06_MHz": [-6.73, -5.92, -1.66], "axis_of_b_in_HSE06": "0.00 0.72 0.69"}, {"nucleus": "¹³⁹La", "count": 1, "role": "the defect's own", "place_Å": "-0.01 1.18 0.28", "from_the_nearest_atom_with_the_most_spin_Å": 4.18, "neighbours": "7 O at 2.31 to 2.46 Å and 1 F at 2.42 Å", "spin_on_each_atom": {"HSE06": 0.0, "DD-PBE0": 0.0, "r²SCAN": 0.0, "PBEsol": 0.0}, "isotropic_a_MHz": {"HSE06": 0.2, "DD-PBE0": 0.18, "r²SCAN": 0.18, "PBEsol": 0.5}, "axial_b_MHz": {"HSE06": 0.05, "DD-PBE0": 0.05, "r²SCAN": 0.05, "PBEsol": 0.05}, "principal_values_in_HSE06_MHz": [0.29, 0.16, 0.14]}, {"nucleus": "²⁹Si", "count": 1, "role": "the one with the most spin in HSE06", "place_Å": "0.00 -2.65 -1.40", "neighbours": "3 O at 1.64 to 1.65 Å and 1 F at 1.85 Å", "spin_on_each_atom": {"HSE06": 0.41, "DD-PBE0": 0.412, "r²SCAN": 0.404, "PBEsol": 0.372}, "spin_in_its_sphere_in_HSE06": {"s": 0.067, "p": 0.103, "d": 0.037}, "isotropic_a_MHz": {"HSE06": -621, "DD-PBE0": -623, "r²SCAN": -624, "PBEsol": -596}, "axial_b_MHz": {"HSE06": -39.1, "DD-PBE0": -39.4, "r²SCAN": -38.7, "PBEsol": -34.5}, "principal_values_in_HSE06_MHz": [-699, -583, -581], "axis_of_b_in_HSE06": "0.00 0.92 0.40"}, {"nucleus": "¹⁷O", "count": 1, "place_Å": "-0.01 -3.39 0.06", "from_the_nearest_atom_with_the_most_spin_Å": 1.64, "neighbours": "1 Si at 1.64 Å and 2 Hf at 2.08 to 2.18 Å", "spin_on_each_atom": {"HSE06": 0.073, "DD-PBE0": 0.073, "r²SCAN": 0.071, "PBEsol": 0.07}, "spin_in_its_sphere_in_HSE06": {"s": 0.01, "p": 0.042}, "isotropic_a_MHz": {"HSE06": -95.2, "DD-PBE0": -95.6, "r²SCAN": -95.9, "PBEsol": -92.5}, "core's_part_of_a_in_HSE06_MHz": 6.13, "axial_b_MHz": {"HSE06": -10.2, "DD-PBE0": -10.3, "r²SCAN": -9.97, "PBEsol": -9.29}, "principal_values_in_HSE06_MHz": [-116, -85.6, -84.5], "axis_of_b_in_HSE06": "0.00 0.04 1.00", "quadrupole_coupling_eQVzz/h_MHz": {"HSE06": -2.56, "DD-PBE0": -2.55, "r²SCAN": -2.45, "PBEsol": -2.46}, "η_in_HSE06": 0.48}, {"nucleus": "¹⁷O", "count": 1, "place_Å": "-0.02 -4.14 -3.86", "from_the_nearest_atom_with_the_most_spin_Å": 2.88, "neighbours": "1 Si at 1.64 Å and 2 Hf at 2.12 to 2.17 Å", "spin_on_each_atom": {"HSE06": 0.068, "DD-PBE0": 0.068, "r²SCAN": 0.067, "PBEsol": 0.066}, "spin_in_its_sphere_in_HSE06": {"s": 0.007, "p": 0.033}, "isotropic_a_MHz": {"HSE06": -65.7, "DD-PBE0": -65.9, "r²SCAN": -68.3, "PBEsol": -64.3}, "core's_part_of_a_in_HSE06_MHz": 4.91, "axial_b_MHz": {"HSE06": -7.64, "DD-PBE0": -7.73, "r²SCAN": -7.8, "PBEsol": -7.18}, "principal_values_in_HSE06_MHz": [-80.9, -58.1, -58.0], "axis_of_b_in_HSE06": "0.00 0.12 0.99", "quadrupole_coupling_eQVzz/h_MHz": {"HSE06": -2.7, "DD-PBE0": -2.71, "r²SCAN": -2.54, "PBEsol": -2.45}, "η_in_HSE06": 0.74}, {"nucleus": "¹⁷O", "count": 2, "place_Å": "1.23 -2.08 -2.33", "from_the_nearest_atom_with_the_most_spin_Å": 1.65, "neighbours": "1 Si at 1.65 Å and 2 Hf at 2.08 to 2.27 Å", "spin_on_each_atom": {"HSE06": 0.06, "DD-PBE0": 0.06, "r²SCAN": 0.058, "PBEsol": 0.058}, "spin_in_its_sphere_in_HSE06": {"s": 0.006, "p": 0.036}, "isotropic_a_MHz": {"HSE06": -57.3, "DD-PBE0": -57.7, "r²SCAN": -58.5, "PBEsol": -54.6}, "core's_part_of_a_in_HSE06_MHz": 5.66, "axial_b_MHz": {"HSE06": -8.3, "DD-PBE0": -8.4, "r²SCAN": -8.17, "PBEsol": -7.46}, "principal_values_in_HSE06_MHz": [-73.9, -49.2, -48.8], "axis_of_b_in_HSE06": "0.43 0.86 -0.26", "quadrupole_coupling_eQVzz/h_MHz": {"HSE06": 3.14, "DD-PBE0": 3.14, "r²SCAN": 2.93, "PBEsol": 2.84}, "η_in_HSE06": 0.82}, {"nucleus": "²⁹Si", "count": 1, "place_Å": "-0.01 -5.24 -2.64", "from_the_nearest_atom_with_the_most_spin_Å": 2.87, "neighbours": "4 O at 1.64 to 1.68 Å", "spin_on_each_atom": {"HSE06": 0.123, "DD-PBE0": 0.123, "r²SCAN": 0.12, "PBEsol": 0.117}, "spin_in_its_sphere_in_HSE06": {"s": 0.004, "p": 0.018, "d": 0.016}, "isotropic_a_MHz": {"HSE06": -31.9, "DD-PBE0": -30.6, "r²SCAN": -35.1, "PBEsol": -45.6}, "axial_b_MHz": {"HSE06": -8.87, "DD-PBE0": -8.86, "r²SCAN": -8.88, "PBEsol": -8.67}, "principal_values_in_HSE06_MHz": [-49.7, -23.1, -23.0], "axis_of_b_in_HSE06": "0.00 0.88 0.47"}, {"nucleus": "¹⁷⁷Hf", "count": 1, "place_Å": "0.00 -2.18 1.88", "from_the_nearest_atom_with_the_most_spin_Å": 3.31, "neighbours": "7 O at 2.07 to 2.22 Å and 1 F at 2.37 Å", "spin_on_each_atom": {"HSE06": 0.015, "DD-PBE0": 0.015, "r²SCAN": 0.018, "PBEsol": 0.019}, "spin_in_its_sphere_in_HSE06": {"p": 0.001, "d": 0.016}, "isotropic_a_MHz": {"HSE06": 13.3, "DD-PBE0": 13.4, "r²SCAN": 11.4, "PBEsol": 13.2}, "axial_b_MHz": {"HSE06": 1.17, "DD-PBE0": 1.17, "r²SCAN": 1.08, "PBEsol": 1.32}, "principal_values_in_HSE06_MHz": [15.6, 12.4, 11.8], "axis_of_b_in_HSE06": "0.00 0.66 0.75"}], "agreement_between_methods": {"about": "Each is against HSE06. The overlap is 1 − Σ|s − s′|/Σ(|s| + |s′|) over all atoms, and is 1 where their spins are the same. The counts and the mean are over the shells above that have a principal value of 5 MHz or more in HSE06, and the mean is of the changes' sizes, in the principal value whose axis lies nearest to that of HSE06's largest. DD-PBE0 has nearly HSE06's share of exact exchange in this host, so their agreement is little test.", "DD-PBE0": {"overlap_of_the_atoms'_spins": 1.0, "shells_with_the_same_sign_of_a": "7 of 7", "same_strongest_shell": true, "mean_change_in_the_largest_principal_value_percent": 1}, "r²SCAN": {"overlap_of_the_atoms'_spins": 0.98, "shells_with_the_same_sign_of_a": "7 of 7", "same_strongest_shell": true, "mean_change_in_the_largest_principal_value_percent": 7}, "PBEsol": {"overlap_of_the_atoms'_spins": 0.95, "shells_with_the_same_sign_of_a": "7 of 7", "same_strongest_shell": true, "mean_change_in_the_largest_principal_value_percent": 8}}, "host_crystal": {"space_group": "I4_1/amd", "primitive_cell_Å": ["3.2906 3.2906 2.9854", "-3.2906 -3.2906 2.9854", "3.2906 -3.2906 -2.9854"], "supercell_matrix": [[3, 1, 1], [-1, 0, 2], [-2, -3, -2]], "nearest_image_Å": 13.7}, "run_times": ["a rough start in PBEsol or PBEsol+U, an HSE06 relaxation, and the couplings in HSE06 and then in the three other methods, in VASP (180 atoms): 14,847 s on 16 vCPUs (AMD EPYC)."]}